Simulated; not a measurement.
{"formula": "C12H10O4", "space_group": "P-1", "property": "spin–orbit splittings at the band edges", "method": {"name": "r²SCAN with spin–orbit coupling", "program": "dft", "known_error": "In our tests on 11 semiconductors with no atom heavier than tellurium, r²SCAN's split-off energies were typically 5% under the measured ones (in Carrier and Wei, arXiv:cond-mat/0403409), while its gaps are usually too narrow, and its spin splittings have had only one test against measurement (Sakano et al., arXiv:1205.3005)."}, "notes": ["The bands, and so the gap, were made self-consistent with spin–orbit coupling, with no atom moved.", "The crystal has an inversion, which with time reversal keeps every level twofold, so no band's spins are split.", "Coordinates of k are in the reciprocal axes of the conventional cell.", "The remaining notes are on the crystal's structure and ground state.", "In a crystal of molecules, the gap in r²SCAN+rVV10 was typically 35 to 45% narrower than by G₀W₀ in our tests."], "values": {"r²SCAN_gap_without_the_coupling_eV": 2.39, "r²SCAN_gap_with_the_coupling_eV": 2.39, "valence_top_at": "near k = (0.25, 0.08, 0)", "conduction_bottom_at": "near k = (0.04, 0.21, 0.5)", "valence_spin_splitting_meV": 0, "valence_spin_splitting_coefficient_α_eV_Å": 0, "conduction_spin_splitting_meV": 0, "conduction_spin_splitting_coefficient_α_eV_Å": 0}, "structure": {"cell": {"a": 7.213, "b": 8.266, "c": 8.828, "alpha": 68.59, "beta": 74.17, "gamma": 88.64}, "sites": [["C", "2i", 0.0141, 0.2742, 0.209], ["C", "2i", 0.0556, 0.1174, 0.1835], ["C", "2i", 0.055, 0.0362, 0.6985], ["C", "2i", 0.1281, 0.7946, 0.1488], ["C", "2i", 0.1264, 0.7224, 0.652], ["C", "2i", 0.2034, 0.0391, 0.5546], ["C", "2i", 0.2097, 0.1085, 0.0445], ["C", "2i", 0.2333, 0.8771, 0.5326], ["C", "2i", 0.2421, 0.9511, 0.0301], ["C", "2i", 0.3199, 0.3687, 0.4433], ["C", "2i", 0.3243, 0.1951, 0.4269], ["C", "2i", 0.3322, 0.27, 0.9204], ["H", "2i", 0.0976, 0.3946, 0.1202], ["H", "2i", 0.1538, 0.6022, 0.6302], ["H", "2i", 0.1838, 0.4245, 0.4298], ["H", "2i", 0.2425, 0.3695, 0.8636], ["H", "2i", 0.3321, 0.3575, 0.5669], ["H", "2i", 0.3558, 0.9361, 0.9282], ["H", "2i", 0.4088, 0.3253, 0.9841], ["H", "2i", 0.4386, 0.4541, 0.3419], ["H", "2i", 0.4189, 0.9945, 0.328], ["H", "2i", 0.4388, 0.2425, 0.8207], ["O", "2i", 0.0188, 0.1897, 0.7173], ["O", "2i", 0.1424, 0.6487, 0.1475], ["O", "2i", 0.3637, 0.8683, 0.3974], ["O", "2i", 0.4394, 0.1835, 0.2977]], "relaxed_in": "r²SCAN+rVV10", "starting_structure": "a measured one from the Crystallography Open Database"}, "ground_state": {"method": "r²SCAN+rVV10", "program": "dft", "energy_above_hull_meV_per_atom": 200, "magnetic_order": "none"}, "notes_on_the_results": {"notes": ["Without the coupling, neither edge is a threefold level that lies clear of the other bands, so no split-off energy is given.", "The remaining notes are on the crystal's structure and ground state.", "Its volume ends 7% smaller than in the measured structure from which it began. The calculation leaves out thermal and zero-point expansion."]}, "run_times": {"this_property": ["r²SCAN single point, 2 runs (52 atoms): 6 s (24 k-points) and 14 s (96 k-points) on 16 vCPUs (AMD EPYC).", "r²SCAN single point with band energies, 3 runs (52 atoms, 24 k-points): from 12 s (bands at 30 k-points) to 23 s (bands at 94 k-points) on 16 vCPUs (AMD EPYC), summing to 50 s.", "r²SCAN+SOC single point with band energies (52 atoms, 24 k-points, with a search for the band edges over many further k-points): 17 s on 16 vCPUs (AMD EPYC).", "Together these used 23 vCPU-minutes."]}}